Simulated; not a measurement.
{"formula": "Ti2Co3Pt3", "space_group": "Pmmm", "property": "plasma frequency and Fermi velocity", "method": {"name": "r²SCAN", "program": "The DFT code and BoltzTraP2 26.3.1", "known_error": "In our tests on 28 metals, its plasma frequencies missed the measured ones by 13% in the median and were mostly too high, most of all in the magnets Fe and FeSn, at 1.7 and 2.6 times the measured."}, "notes": ["BoltzTraP2 interpolated the bands from 322 irreducible k-points. The sums over the Fermi surface are at 300 K, without spin–orbit coupling. The plasma frequency is Drude's, unscreened. All electrons are taken to have one mean free path λ, which isn't calculated. Correlations that make electrons heavier are left out.", "These are the figures of the magnetic order that is given, and can change much with that order.", "The remaining notes are on the crystal's structure and ground state.", "r²SCAN puts the magnetic metals Cr, Fe and Co too low in energy beside many of their compounds, so one that has been made can seem unstable, most of all where that element is among its competing phases.", "r²SCAN can give a metal moments that are too large, or that the real one lacks, and can choose the wrong order."], "values": {"plasma_frequency_eV": 3.33, "rms_fermi_velocity_1e5_m_per_s": 4.36, "resistivity_times_mean_free_path_1e-16_ohm_m2": 22.3, "lowest_plasma_frequency_eV": 2.63, "highest_plasma_frequency_eV": 3.75, "resistivity_times_mean_free_path_along_best_axis_1e-16_ohm_m2": 16.6, "resistivity_times_mean_free_path_along_worst_axis_1e-16_ohm_m2": 42.6, "spin_polarisation_of_current_percent": -34}, "structure": {"cell": {"a": 3.746, "b": 3.781, "c": 7.573}, "sites": [["Ti", "2q", 0, 0, 0.2374], ["Co", "1b", 0.5, 0, 0], ["Co", "1e", 0, 0.5, 0], ["Co", "1g", 0, 0.5, 0.5], ["Pt", "1d", 0.5, 0, 0.5], ["Pt", "2t", 0.5, 0.5, 0.242]], "relaxed_in": "r²SCAN", "starting_structure": "a calculated one from the Alexandria database"}, "ground_state": {"method": "r²SCAN", "program": "dft", "energy_above_hull_meV_per_atom": 6, "magnetic_order": "ferrimagnetic"}, "notes_on_the_results": {"notes": ["The plasma frequency is 3.75 eV along a, 3.49 along b and 2.63 along c, with a root mean square of 3.33.", "The resistivity times λ is 16.6 × 10⁻¹⁶ Ω m² along a, 19.8 along b and 42.6 along c, with a harmonic mean of 22.3.", "The mean plasma frequency is 1.91 eV for the majority spin and 2.72 eV for the minority spin, which add in squares. In these sums the two spins have 0.03 and 0.27 states per eV and atom, with root-mean-square velocities of 8.49 and 3.73 × 10⁵ m/s. With one relaxation time, the current's spin polarisation is 34%, in favour of the minority spin."]}, "run_times": {"this_property": ["r²SCAN single point with band energies, 3 runs (8 atoms, 800 k-points, spin-polarised): from 18 s (bands at 125 k-points) to 25 s (bands at 320 k-points) on 16 vCPUs (AMD EPYC), summing to 63 s.", "BoltzTraP2, band interpolation and Boltzmann transport, 2 runs (8 atoms): 17 s (15 bands, 125 irreducible k-points) and 22 s (14 bands, 322 irreducible k-points) on 4 vCPUs (Intel Xeon).", "Together these used 19 vCPU-minutes."]}}